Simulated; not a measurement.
{"formula": "SrWO4", "space_group": "I4_1/a", "property": "the electronic and static permittivities, Born charges and optical vibrations at Γ", "method": {"name": "the dielectric response, starting from the crystal as relaxed in B3LYP", "program": "our DFT code", "run_in": "B3LYP", "as_run": ["Our DFT code calculated the response to a field and the vibrations at Γ by perturbation theory in B3LYP, for the relaxed crystal. The force constants come from a coarser k-mesh than usual, and are corrected by the change that r²SCAN shows between the two."], "by_quantity": ["birefringence: B3LYP, of the electrons alone, at long wavelengths; in size", "refractive index: B3LYP, of the electrons alone, at long wavelengths"], "in_general": "Perturbation theory gives the electronic permittivity and, except in most magnets, the Born charges. Where it can't take the ground state's functional, another stands in. Harmonic vibrations give the ions' part. Against measurements, r²SCAN's electronic permittivity was typically 5% off (HSE06's 2%), at worst 31% high or 66% low, and the top frequency 3%. Across 120 crystals, r²SCAN's static permittivity was typically 4% off below 20, and 21% above. Our DFT code gives the electrons' response and force constants. A repeat uses VASP. Our own scripts take slopes where runs give only forces or Berry phases, impose symmetry and sum rules, find the modes, and apply Gonze and Lee's formulas."}, "notes": ["Our DFT code calculated the response to a field and the vibrations at Γ by perturbation theory in B3LYP, for the relaxed crystal. The force constants come from a coarser k-mesh than usual, and are corrected by the change that r²SCAN shows between the two."], "structure": {"origin_choice": 2, "cell": {"a": 5.498, "c": 12.133}, "sites": [["Sr", "4a", 0, 0.25, 0.125], ["W", "4b", 0, 0.25, 0.625], ["O", "16f", 0.1359, 0.0149, 0.7062]], "relaxed_in": "B3LYP", "starting_structure": "a calculated one from the Materials Project"}, "values": {"electronic_permittivity": 3.15, "static_permittivity": 8.9, "refractive_index": 1.774, "birefringence": 0.004, "lowest_optical_vibration_at_Γ_in_cm⁻¹": 80, "highest_vibration_at_Γ_without_the_longitudinal_shift_in_cm⁻¹": 933, "highest_vibration_at_Γ_with_the_longitudinal_shift_in_cm⁻¹": 933}, "notes_on_the_results": {"notes": ["Electronic permittivity ε∞, with the ions held: 3.14 in the plane of a and b and 3.16 along c, with a mean of 3.15. Well below the gap and above the vibrations, the mean gives a refractive index of 1.774, and the birefringence is 0.004, with the higher index for a field along c.", "Born charges in e, as means over directions: Sr +2.81, W +4.23, O −1.76 (principal values −3.14, −1.13 and −1.01).", "Static permittivity, with the ions free and the cell held: 9.29 in the plane of a and b and 8.03 along c, with a mean of 8.87. Of the 5.73 that the ions add to the mean, 3.03 comes from the vibration at 132 cm⁻¹ (kinetic energy 69% Sr, 16% O and 16% W), 0.83 from that at 127 cm⁻¹ (72% Sr and 24% W) and 0.52 from that at 801 cm⁻¹ (87% O and 13% W). The polar vibrations' mean frequency, weighted by what each adds and taken over inverse squares, is 153 cm⁻¹.", "Optical vibrations at Γ, without the longitudinal shift, run from 80 to 933 cm⁻¹, and number 33. The lowest one's kinetic energy is 79% W and 15% O, and the highest one's 100% O. With the field that a long polar wave brings, the polar vibrations reach 900 cm⁻¹ at most, so the highest frequency is still the 933 of one that isn't polar."]}, "run_times": {"this_calculation": ["Our DFT code, B3LYP DFPT Γ-point phonons with their ground state (12 atoms, 32 k-points): 6.0 min on 16 vCPUs (AMD EPYC).", "Our DFT code, r²SCAN DFPT Γ-point phonons with their ground state, 2 runs (12 atoms): 14 s (32 k-points) and 37 s (75 k-points) on 16 vCPUs (Intel Xeon).", "Our DFT code, B3LYP single point (12 atoms, 16 k-points): 6 s on 16 vCPUs (AMD EPYC).", "Our DFT code, B3LYP DFPT permittivity and Born charges with their ground state (12 atoms, 16 k-points): 3.7 min on 16 vCPUs (Intel Xeon).", "Together these used 2.8 vCPU-hours."]}}